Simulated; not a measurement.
{"formula": "SrIrO4", "space_group": "Pbcm", "property": "relaxed structure and formation energy", "method": {"name": "r²SCAN", "program": "our DFT code", "known_error": "On oxides and halides in our tests, it missed measured formation enthalpies by 0.07 eV per atom and volumes by 1% on average. Its competing phases and elements may have used any of our builds. Put on one zero, their energies agreed within 0.13 meV per atom in nine of ten, but about one magnetic run in fifty ended in another state."}, "notes": ["A learned potential took the relaxation's first steps, and DFT finished it. No distortion of lower symmetry was looked for, except any that an order of spins or orbitals brings, so the crystal may be unstable against one.", "The values with spin–orbit coupling rest on a further run, with no atom moved and the spins started along c. All the others leave it out. In our tests on six compounds, our DFT code and VASP differed by 0.01 eV per atom on average in the coupling's effect on the formation energy.", "The hull is built from a list of measured and predicted phases of these elements, in the same method. Most of those were relaxed by a learned potential and then loosely by DFT, which in a few left the potential's cell as it was.", "In our tests the cohesive energies of 22 transition metals missed by 0.4 eV per atom on average, and a compound carries its elements' errors in proportion.", "A label such as O1 counts that element's sites, in the structure's order.", "The formation energy is relative to fcc Sr (ferromagnetic in r²SCAN, unlike the real metal; the moments lower that metal by about 8 meV per Sr atom), fcc Ir and O₂ molecules.", "A non-collinear magnetic order, of which none was calculated, may be lower.", "Its band edges weren't searched for again with spin–orbit coupling, so its gap with that may be too wide. Its two gaps alone don't show whether spin–orbit coupling has inverted the bands.", "Without a U, r²SCAN can turn an insulating oxide or halide with moments into a metal.", "The magnetic orders were compared without spin–orbit coupling, which is strong on Ir, and can change which is lowest.", "r²SCAN can give a metal moments that are too large, or that the real one lacks, and can choose the wrong order."], "caution": "Some of these results are doubtful; see the notes after them.", "structure": {"cell": {"a": 5.573, "b": 7.346, "c": 7.357}, "sites": [["Sr", "4d", 0.4783, 0.1868, 0.25], ["Ir", "4a", 0, 0, 0], ["O", "4c", 0.1391, 0.25, 0], ["O", "4d", 0.1157, 0.5266, 0.25], ["O", "8e", 0.3032, 0.5806, 0.5684]], "relaxed_in": "r²SCAN", "before_relaxation": {"source": "a guess, made by putting other elements into another crystal's structure, and relaxing or resizing it with learned potentials", "space_group": "Pbcm", "cell": {"a": 5.503, "b": 7.343, "c": 7.358}, "sites": [["Sr", "4d", 0.4714, 0.1907, 0.25], ["Ir", "4a", 0, 0, 0], ["O", "4c", 0.1443, 0.25, 0], ["O", "4d", 0.1239, 0.5246, 0.25], ["O", "8e", 0.3026, 0.5817, 0.5716]]}}, "values": {"formation_energy_eV_per_atom": -1.624, "energy_above_hull_meV_per_atom": 13, "cohesive_energy_eV_per_atom": 5.0, "band_gap_eV": 0.0, "states_at_fermi_level_per_eV_per_atom": 0.11, "unenhanced_sommerfeld_coefficient_mJ_per_K2_per_mol_of_atoms": 0.27, "density_g_per_cm3": 7.58, "volume_Å3_per_atom": 12.55, "magnetic_order": "antiferromagnetic", "kind_of_order_is_decided_in_this_method": true, "net_moment_μB_per_formula_unit": 0.0, "formation_energy_with_spin_orbit_eV_per_atom": -1.641, "band_gap_with_spin_orbit_eV": 0.12, "dimensions_of_bonding": 3, "is_polar": false, "nearest_neighbours_Å": {"Ir–O": 1.86, "Sr–O": 2.49}, "neighbours": {"Sr": "10 O (9 at 2.49 to 2.75 and 1 at 3.21 Å) [1 more O at 3.51 Å]", "Ir": "6 O (2 at 1.86, 2 at 1.96 and 2 at 1.99 Å) [IrO₆ octahedron, angles 86 to 94°]", "O1": "2 Ir at 1.99 Å (134° apart) and 2 Sr at 2.68 Å", "O2": "2 Ir at 1.96 Å (140° apart) and 2 Sr at 2.55 and 3.21 Å", "O3": "1 Ir at 1.86 Å and 3 Sr (1 at 2.49, 1 at 2.57 and 1 at 2.75 Å)"}, "shortest_distances_of_other_pairs_Å": {"Sr–Ir": 3.52, "Ir–Ir": 3.67, "Sr–Sr": 3.68}, "lowest_mixture_of_other_formulas": [{"formula": "Sr4Ir6O19", "space_group": "I23", "share_of_atoms": 0.483, "formation_energy_eV_per_atom": -1.56, "structure_is_from": "Alexandria"}, {"formula": "Sr3Ir2O9", "space_group": "Cm", "share_of_atoms": 0.467, "formation_energy_eV_per_atom": -1.89, "structure_is_from": "our own calculations"}, {"formula": "O2", "space_group": "C2/m", "share_of_atoms": 0.05, "formation_energy_eV_per_atom": -0.028, "structure_is_from": "the Materials Project"}], "energy_above_that_mixture_meV_per_atom": 13}, "notes_on_the_results": {"notes": ["The states at the Fermi level are averaged over about 0.1 eV. Its bands overlap so little that this average may be what gives it most of them, so they and the Sommerfeld coefficient are only rough.", "Through its 10 O, Sr shares faces with 4 Sr, edges with 2 Sr and 6 Ir, and corners with 2 Ir. Through its 6 O, Ir shares edges with 6 Sr, and corners with 2 Sr and 4 Ir (Ir–O–Ir 134 to 140°).", "Another structure of this formula, one from Alexandria in space group C2/c, lies 9 meV per atom above the crystal.", "The relaxed crystal is itself among the listed phases, one built by analogy with a form of SrUO₄.", "Against the structure on which the magnetic orders were first compared, the lowest one's relaxation strains the crystal by up to 1.5%.", "Any gap is under 0.05 eV, as the valence and conduction bands touch or nearly do."]}, "run_times": {"relaxation_and_ground_state": ["The learned potential PET-MAD, first guess at the structure, which DFT may not use (24 atoms): 12 s on 4 vCPUs (Intel Xeon).", "Our DFT code, r²SCAN single point, 2 runs (24 atoms): 25 s (36 k-points, spin-polarised) and 25 s (96 k-points, light settings) on 4 vCPUs.", "Our DFT code, r²SCAN single point, 25 runs (spin-polarised): from 11 s (24 atoms, 96 k-points, light settings) to 1.9 min (48 atoms, 168 k-points) on 16 vCPUs (AMD EPYC), summing to 12 min.", "Our DFT code, r²SCAN relaxation, 4 runs (spin-polarised): from 26 s (24 atoms, 128 k-points, 5 steps) to 2.1 min (48 atoms, 64 k-points, 5 steps) on 16 vCPUs (AMD EPYC), summing to 4.3 min.", "Our DFT code, r²SCAN single point with band energies, 2 runs (48 atoms, 72 k-points, spin-polarised): 28 s (bands at 4 k-points) and 58 s (bands at 50 k-points) on 16 vCPUs (AMD EPYC).", "Our DFT code, r²SCAN single point with density of states (48 atoms, 32 k-points, 256-point k-mesh for the density of states, spin-polarised): 49 s on 16 vCPUs (AMD EPYC).", "Our DFT code, r²SCAN+SOC single point with density of states (48 atoms, 32 k-points, 256-point k-mesh for the density of states): 27 min on 16 vCPUs (AMD EPYC).", "Our DFT code, r²SCAN+SOC single point with band energies (48 atoms, 32 k-points, bands at 12 k-points): 11 min on 16 vCPUs (AMD EPYC).", "Together these used 15 vCPU-hours."]}}